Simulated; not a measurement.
{"fragment": "RhF6", "formula": "RhF6", "covered_by": "H*, 12 in the cell, or 11.9 a nm²", "face": "RhAl(110)", "about": "Part of a network of reactions for the thermal atomic layer deposition of RhAl on itself. The slab was cut from the crystal at rev-vdW-DF2's lattice (a = 2.990 Å), and is 6.4 Å thick, with its lowest 50% of atoms held and Al and Rh outermost. In rev-vdW-DF2 it had the lowest surface energy of 8 endings of 5 low-index faces that aren't polar, each in its smallest cell, at chemical potentials midway between those of the film's equilibria with its two neighbouring solids. In rev-vdW-DF2's tests of this slab with Cl, CO and an adatom, a finer k-mesh than the energies' moved an energy of adsorption by up to 0.04 eV (2.3%), a wider cell (where the site was the same) by 0.009 eV (0.5%), and more held layers by 0.06 eV (3.7%), where the percentages are of those energies' mean size.", "method": "Plane-wave PAW DFT in our DFT code. rev-vdW-DF2 made the structures and vibrations, from starts that learned potentials proposed, and r²SCAN+rVV10, optB88-vdW and RPBE are single points on those structures. optB88-vdW is close kin to rev-vdW-DF2, so their agreement shows little. RPBE has no dispersion, so it binds large fragments too weakly, to the slab and to each other. A star marks what is adsorbed. Energies are electronic, with no zero-point energy unless they say so. PET-MAD ran with D3 dispersion. The slab is Al32Rh32, with its lowest 32 atoms held, in a cell of 1.01 nm² by 25 Å, with a dipole correction. Its k-mesh is 2×2 shifted for structures and 3×3 for energies, which are extrapolated from a Gaussian smearing of 0.2 eV. Each energy had a search for lower electronic states. rev-vdW-DF2's also tested for a magnet, and the other methods have spin only where it found one. In a bond or a structure the slab's atoms are marked (s) and the layer's (l), and z is from the slab's highest atom under the layer alone. Atoms count as bonded within 1.22 times the sum of their covalent radii plus 0.1 Å, and hollows of different stacking aren't told apart. The layer's copies are spectators, and whatever the equation names is added to them. Every structure has that same count, which stay whole on the slab but are arranged anew, and its energy is taken against the layer alone, as its own search arranged it, which needn't be the lowest way. What is added can squeeze the spectators into the rest of a small cell, which can cost more than on a wide face at this coverage. Only a metal atom that is added, bare or in a complex, may bond to spectators, and not if one of its ligands is their like. Any other bond to one counts as another species, and so as another step. Whether such a layer would form, or last at a process's temperature, isn't tested here.", "the_layer_alone_in_rev-vdW-DF2": {"copies_by_their_bonds": {"H to 1 Rh": 8, "H to 1 Al and 1 Rh": 4}}, "known_errors": ["Against 9 binding energies of H, O and small molecules on Ru, Rh and Ir, derived from measurements, the mean absolute error was 0.33 eV (29% of the mean size) in rev-vdW-DF2, 0.49 (43%) in r²SCAN+rVV10, 0.33 (29%) in optB88-vdW and 0.29 (25%) in RPBE. In rev-vdW-DF2, all of them were too strong. RPBE's error is mostly that of NH₃ and two alkanes, which it binds too weakly or not at all. In rev-vdW-DF2, 7 differences between them of over 0.2 eV (0.61 on average) were 25% off, and 100% had the right sign. So rev-vdW-DF2 missed our pass mark (0.2 eV and 25%, with differences under 50% off and 85% right in sign). Trends between faces are barely tested. No measured case had a halogen, a precursor or a large ligand, or was on Mo or a compound.", "In all 26 whole reactions that were checked against tabulated enthalpies (of metal halides, carbonyls and RuO₄), all four methods put the way from the gaseous precursor to the film too far uphill, by a mean 1.6 to 1.9 eV a molecule (47% to 57% of the mean size). Their spread doesn't show this error, and how it's shared among the steps is unknown.", "That check is of clean faces. Among spectators only two values were checked, water's binding among O on Ru and CO's barrier to burning among O on Rh (with 0.44 of a layer, against the measured 0.5), and the mean absolute error was 0.18 eV (20% of the mean size) in rev-vdW-DF2, 0.33 (37%) in r²SCAN+rVV10, 0.18 (21%) in optB88-vdW and 0.27 (30%) in RPBE. These are too few for a pass.", "A lower arrangement may exist. A fragment that is no step's reactant has seldom had such a start.", "Of 161 random states and tops on covered faces, a search twice as long from another seed found one lower by over 0.1 eV for 29 (18%), by 1.12 eV at most, and only a higher one for 25. It found one for 1 of the 2 that had none.", "In 14 random cases with no spin in the narrower cells, VASP's r²SCAN+rVV10 gave the saddles' heights over their two ends within 0.008 eV of this program's on average (1.0% of their mean size), and 0.04 eV at worst."], "search": "The learned potential PET-MAD relaxed 56 starts, and then 32 changes to the lowest. The starts brought the free molecule down onto the layer or into a hole in it, or took its poses from the clean face, so a lower form may lie behind a barrier. One more had DFT's state on the clean face, held while the spectators settled. Some were set aside, as it broke up (15 starts); it bonded to a spectator (1 start); one of the slab's atoms left its site (1 start). Another learned potential relaxed the lowest again. DFT relaxed 4 of the proposed structures.", "run_times": ["a search for a fragment's layers with the learned potential PET-MAD (88 atoms): 1,037 s on 16 vCPUs (AMD EPYC).", "anneals by molecular dynamics, and relaxations with a learned potential, and not DFT (76 atoms): 108 s on one shared H100.", "relaxations with a learned potential, and not DFT, 2 runs (76 to 83 atoms): 1 to 3 s each on one shared H100.", "rev-vdW-DF2 relaxation of a slab in our DFT code, 8 runs (76 to 83 atoms): 35 to 881 s each on 16 vCPUs (AMD EPYC, Intel Xeon).", "rev-vdW-DF2 single point on a slab in our DFT code, with a search for lower electronic states, 6 runs (76 to 83 atoms): 22 to 354 s each on 16 vCPUs (AMD EPYC, Intel Xeon).", "a search for a fragment's poses with the learned potential PET-MAD (71 atoms): 1,091 s on 16 vCPUs (AMD EPYC).", "a search for a fragment's poses among spectators with the learned potential PET-MAD, 2 runs (83 atoms): 531 to 795 s each on 16 vCPUs (AMD EPYC).", "a search for spectators' places around a held fragment with the learned potential PET-MAD (83 atoms): 80 s on 16 vCPUs (AMD EPYC).", "r²SCAN+rVV10 single point on a slab in our DFT code, with a search for lower electronic states, 3 runs (76 to 83 atoms): 139 to 424 s each on 16 vCPUs (AMD EPYC).", "optB88-vdW single point on a slab in our DFT code, with a search for lower electronic states, 3 runs (76 to 83 atoms): 42 to 220 s each on 16 vCPUs (AMD EPYC).", "RPBE single point on a slab in our DFT code, with a search for lower electronic states, 3 runs (76 to 83 atoms): 32 to 192 s each on 16 vCPUs (AMD EPYC).", "rev-vdW-DF2 relaxation with a molecule's height held in our DFT code, with the learned potential PET-MAD choosing the steps, 2 runs (83 atoms): 154 to 287 s each on 16 vCPUs (AMD EPYC)."]}